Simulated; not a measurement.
{"formula": "BaSnO3", "space_group": "Pm-3m", "property": "the electronic and static permittivities, Born charges and optical vibrations at Γ", "method": {"name": "the dielectric response, starting from the crystal as relaxed in LDA", "program": "our DFT code", "run_in": "LDA", "as_run": ["Our DFT code calculated the response to a field and the vibrations at Γ by perturbation theory in LDA, for the relaxed crystal. The k-mesh may be coarse for the vibrations. It wasn't refined further, since a small error in their forces would change the static permittivity by under 4%."], "by_quantity": ["birefringence: LDA, of the electrons alone, at long wavelengths; in size", "refractive index: LDA, of the electrons alone, at long wavelengths"], "in_general": "Perturbation theory gives the electronic permittivity and, except in most magnets, the Born charges. Where it can't take the ground state's functional, another stands in. Harmonic vibrations give the ions' part. Against measurements, r²SCAN's electronic permittivity was typically 5% off (HSE06's 2%), at worst 31% high or 66% low, and the top frequency 3%. Across 120 crystals, r²SCAN's static permittivity was typically 4% off below 20, and 21% above. Our DFT code gives the electrons' response and force constants. A repeat uses VASP. Our own scripts take slopes where runs give only forces or Berry phases, impose symmetry and sum rules, find the modes, and apply Gonze and Lee's formulas."}, "notes": ["Our DFT code calculated the response to a field and the vibrations at Γ by perturbation theory in LDA, for the relaxed crystal. The k-mesh may be coarse for the vibrations. It wasn't refined further, since a small error in their forces would change the static permittivity by under 4%."], "values": {"electronic_permittivity": 4.78, "static_permittivity": 21.0, "refractive_index": 2.187, "birefringence": 0, "lowest_optical_vibration_at_Γ_in_cm⁻¹": 128, "highest_vibration_at_Γ_without_the_longitudinal_shift_in_cm⁻¹": 639, "highest_vibration_at_Γ_with_the_longitudinal_shift_in_cm⁻¹": 728}, "structure": {"cell": {"a": 4.083}, "sites": [["Ba", "1a", 0, 0, 0], ["Sn", "1b", 0.5, 0.5, 0.5], ["O", "3c", 0, 0.5, 0.5]], "relaxed_in": "LDA", "starting_structure": "a measured one from the Crystallography Open Database"}, "notes_on_the_results": {"notes": ["Electronic permittivity ε∞, with the ions held: 4.78. Well below the gap and above the vibrations, the mean gives a refractive index of 2.187.", "Born charges in e, as means over directions: Ba +2.78, Sn +4.42, O −2.40 (principal values −3.37, −1.91 and −1.91).", "Static permittivity, with the ions free and the cell held: 21.0. Of the 16.2 that the ions add to the mean, 8.75 comes from the vibration at 228 cm⁻¹ (kinetic energy 73% O and 27% Sn) and 6.42 from that at 128 cm⁻¹ (54% Ba, 28% Sn and 18% O). The polar vibrations' mean frequency, weighted by what each adds and taken over inverse squares, is 170 cm⁻¹.", "Optical vibrations at Γ, without the longitudinal shift, in cm⁻¹: 128* (×3), 205 (×3), 228* (×3), 639* (×3). Those marked * are infrared-active. The lowest one's kinetic energy is 54% Ba, 28% Sn and 18% O, and the highest one's 94% O. With the field that a long polar wave brings, the highest frequency in any direction is 728 cm⁻¹."]}, "run_times": {"this_calculation": ["Our DFT code, LDA DFPT Γ-point phonons, permittivity and Born charges with their ground state (5 atoms, 256 k-points, 256-point k-mesh for the field's response in a reduced basis): 3.5 min on 4 vCPUs (Intel Xeon)."]}}